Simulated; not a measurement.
{"property": "adsorption energy", "adsorbate": "Te(SiMe3)2", "adsorbate_name": "bis(trimethylsilyl)tellurium", "adsorbate_formula": "C6H18Si2Te", "surface": "bare Cu(111)", "series": ["Adsorption of compounds of Te on bare Cu(111), changing the ligands", "Adsorption of Te(SiMe3)2 on the metals, nitrides and oxides that meet in selective deposition, changing the surface"], "definition": "The energy of the slab with one adsorbate, less those of the relaxed clean slab and the free adsorbate, so that a negative one means binding. It has no zero-point, thermal or spin–orbit term.", "method": "Plane-wave PAW DFT, with a dipole correction and Gaussian smearing of 0.2 eV, extrapolated to none. r²SCAN+rVV10 relaxed the slabs at a cutoff of 570 eV with a shifted 2×2 mesh, and their energies are single points with a shifted 3×3 mesh. rev-vdW-DF2 and vdW-DF2 each relaxed the lowest structure and its references again, with no search of its own (so a looser form may be lower in it) and with the slab scaled to its own lattice, at 510 eV (570 for vdW-DF2). The free adsorbate is in a box, at Γ with 0.01 eV of smearing, relaxed from a conformer that the learned potential OrbMol chose. The DFT code's cutoffs are the middle of a smooth edge, and its single points have its search for lower electronic states. The slab's runs have no spin.", "slab": "The slab was cut from the bulk crystal, with 4 atomic layers. The lowest 2 are held at the bulk's places. Its pattern was then repeated in a wider cell. Its cell has 108 Cu, and one adsorbate on one side, which is 0.67 per nm².", "search": "The learned potential PET-MAD with D3 and another learned potential proposed poses from 240 starts and 48 further moves. DFT took a few steps in 6 trials, and went on to relax 4. The search was for the whole molecule, and didn't look for its reactions, whose products may lie much lower. Starts were put in contact, so a barrier may lie between the gas and a structure here.", "known_errors": "Against 16 measured energies of NH₃ and small organic molecules on Cu, Ag, Au and Pt, r²SCAN+rVV10 failed our check. It missed them by 0.22 eV on average (31% of their mean), always binding too strongly, and changes between like cases by 0.22 eV (42%). The other methods' errors in the energies were 11% in rev-vdW-DF2, 34% in vdW-DF2 and 55% in RPBE (4 cases). None of those adsorbates had Si or Te. Against the RPA on its own structures, on Cu, Ru, Mo and TiN, r²SCAN+rVV10 bound molecules more strongly by 0.42 eV on average (44%, in 38 cases), and atoms and radicals by 0.45 eV (12%, in 17). rev-vdW-DF2 did so by 21% and 13%. In 70 random cases, two searches that were at least as thorough as this one differed by over 0.05 eV in five (by up to 1.2 eV, or about 50%), and in a sixth only one of them found a minimum with the molecule whole. So a lower structure is missed in a few per cent or more. In 25 cases, 1.3 to 2 times the area moved the energy by 0.02 eV on average (1%), and 0.19 at most. On ten metallic faces two more held layers moved CO's and O's energies by 0.06 eV on average (2%), and by 0.13 at most.", "adsorption_energy_eV": {"r²SCAN+rVV10": -1.56, "rev-vdW-DF2": -1.29, "vdW-DF2": -0.9}, "agreement": "The 3 functionals agree on the sign. They span 0.66 eV, or 42% of r²SCAN+rVV10's value.", "log10_of_the_desorption_rate_per_s": {"about": "Only an estimate, which takes the binding energy for the barrier. Its prefactor of 1e16 per second is assumed, and could be off by two or three powers of ten. Each 0.1 eV of error in the energy is about another, and r²SCAN+rVV10 mostly binds too strongly, so the true rate is probably higher, and may lie outside the range. A reaction may come first.", "150 °C": {"r²SCAN+rVV10": -3, "range_over_the_functionals": [-3, 5]}, "300 °C": {"r²SCAN+rVV10": 2, "range_over_the_functionals": [2, 8]}}, "in_r²SCAN+rVV10": {"geometry": {"about": "A bond here is a distance within 0.4 Å of the sum of two covalent radii, or 0.3 Å with H.", "binding": "Its Te is bonded to 2 Cu of the surface.", "bonds_to_the_surface": {"adsorbate Te (which had bonds to 2 Si) to surface Cu": {"ang": [2.67, 2.84], "bond_index_ICOBI": [0.21, 0.1]}}, "height_of_its_lowest_Te_over_the_outermost_Cu_ang": 2.52, "its_most_changed_bonds_free_and_adsorbed_ang": {"Si–Te": [[2.519, 2.6], [2.518, 2.594]], "Si–C": [[1.871, 1.858], [1.869, 1.856], [1.869, 1.858], [1.871, 1.863]]}, "angles_free_and_adsorbed_deg": {"at its bonded Te": [[98.6], [98.1]]}, "largest_move_in_the_slab_but_for_H_ang": {"Cu": 0.12}, "shortest_distance_to_its_periodic_images_ang": 4.56}, "parts_of_the_energy_eV": {"straining_the_slab": 0.05, "straining_the_adsorbate": 0.13, "between_its_periodic_images_without_the_slab": 0.0, "joining_the_two_in_those_shapes": -1.74}, "rVV10's_term_within_the_whole_eV": -0.77, "bader_charges_e": {"net_on_the_adsorbate's_atoms": 0.21, "at_its_closest_bonds_before_and_after": {"adsorbate Te (which had bonds to 2 Si)": [-0.95, -0.68], "surface Cu": [-0.03, 0.02]}}, "dipole_of_the_free_adsorbate_debye": 1.97, "work_function_clean_and_covered_eV": [4.94, 3.55], "d_band_centre_of_the_clean_site_from_the_fermi_level_eV": {"Cu": -2.6}, "other_relaxed_structures": [{"binding": "Its Te is bonded to 3 Cu of the surface, in a hollow with an atom of the next layer beneath it.", "closest_bonds": ["adsorbate Te (which had bonds to 2 Si) to surface Cu, 2.78 Å", "adsorbate Te (which had bonds to 2 Si) to surface Cu, 2.79 Å"], "energy_from_the_same_zero_eV": -1.54}], "structure": {"about": "In Å, from the slab's nearest atom, with z along the outward normal.", "cell_ang": [[13.081, 0.0, 0.0], [-6.541, 11.329, 0.0], [0.0, 0.0, 30.0]], "adsorbate": ["Te 1.03 -3.06 2.54", "C 2.99 -0.21 3.46", "Si 1.29 -0.83 3.86", "C 1.19 -1.22 5.69", "C -0.05 0.37 3.39", "H 3.77 -0.94 3.72", "H 3.10 0.03 2.39", "H 3.18 0.71 4.02", "H 1.43 -0.30 6.23", "H 1.91 -1.99 5.99", "H 0.19 -1.53 6.00", "H -1.05 -0.05 3.49", "H 0.07 0.71 2.36", "H 0.02 1.25 4.03", "C -0.02 -4.61 5.63", "Si -0.82 -4.14 4.01", "C -2.21 -2.91 4.19", "C -1.40 -5.70 3.19", "H 0.37 -3.76 6.20", "H 0.79 -5.31 5.46", "H -0.77 -5.11 6.25", "H -1.91 -2.01 4.73", "H -2.58 -2.61 3.20", "H -3.04 -3.37 4.73", "H -0.58 -6.34 2.86", "H -2.02 -6.26 3.90", "H -2.03 -5.48 2.31"], "nearest_atoms_of_the_slab": ["Cu 0.00 0.00 0.00", "Cu -2.19 -6.32 0.00", "Cu -0.01 -2.53 0.14", "Cu 4.37 -0.01 0.01", "Cu 2.20 -3.81 0.07", "Cu 2.19 1.25 0.00", "Cu 2.20 -1.25 0.00", "Cu -2.20 -3.79 0.00", "Cu 0.00 2.51 0.01", "Cu 0.00 -5.07 -0.01", "Cu 0.00 -7.58 0.01", "Cu -2.18 1.24 0.01", "Cu -4.36 -5.05 0.02", "Cu -2.19 -1.27 0.02", "Cu -4.36 -2.54 0.03", "Cu 4.36 2.50 0.02", "Cu 4.38 -2.53 0.01", "Cu -4.36 -7.57 0.02"]}}, "as_the_other_functionals_relaxed_it": {"rev-vdW-DF2": {"lattice_longer_by_percent": 1.3, "bond_from_its_Te_to_Cu_ang": 2.71}, "vdW-DF2": {"lattice_longer_by_percent": 5.4, "binding": "Its Te is bonded to 1 Cu of the surface.", "bond_from_its_Te_to_Cu_ang": 2.95}}, "orbital_levels_from_the_vacuum_eV": {"about": "An empty level within 1.2 eV of the vacuum is left out.", "r²SCAN+rVV10": {"free_adsorbate": {"highest_filled": -5.13}}}, "runs_below": "They are those on the slab with its adsorbate, and any that ran out of memory. The references' had like inputs, and are left out with their warnings. The first steps were stopped after six on purpose, which the DFT code can call a failure.", "run_times": ["relaxations with a learned potential, and not DFT (135 atoms): 32 s on one shared H100.", "search for poses with the learned potential PET-MAD-S 1.6.0 and D3 (135 atoms): 1,809 s on 16 vCPUs (AMD EPYC).", "r²SCAN+rVV10 first steps from several poses in the DFT code, 2 runs (135 atoms): 1,207 to 2,523 s each on 8 vCPUs (AMD EPYC).", "r²SCAN+rVV10 relaxation, 3 runs (135 atoms): 298 to 1,757 s each on 8 vCPUs (AMD EPYC).", "r²SCAN+rVV10 single point, 2 runs (135 atoms): 649 to 752 s each on 16 vCPUs (AMD EPYC).", "rev-vdW-DF2 relaxation (135 atoms): 649 s on 8 vCPUs (AMD EPYC).", "rev-vdW-DF2 single point (135 atoms): 202 s on 16 vCPUs (AMD EPYC).", "run in the DFT code that needed more memory: 177 s on 8 vCPUs (AMD EPYC).", "vdW-DF2 relaxation (135 atoms): 724 s on 16 vCPUs (AMD EPYC).", "vdW-DF2 single point (135 atoms): 165 s on 32 vCPUs (AMD EPYC)."]}